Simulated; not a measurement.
{"series": "an interstitial at one place by the interface (at atom O188) in a stack of amorphous HfO₂ on amorphous InGaZn₄O₇, by its element", "what_changes": "its element", "about": "These values are gathered from the members' own records, and the series may have further members that aren't given here. A pair of members is compared in the methods that have both. The methods disagree on it if two put it in opposite orders, each by more than any stated margin, and it's otherwise too close to tell if one is within that margin. Signs are counted likewise. A percentage is null where the mean size is within the margin. Agreement between methods doesn't show that they're right.", "quantities": [{"quantity": "the formation energy of charge +2, in eV, with atoms exchanged with their elements and the Fermi level at the valence edge of amorphous InGaZn₄O₇"}, {"quantity": "the formation energy of charge +3, in eV, with atoms exchanged with their elements and the Fermi level at the valence edge of amorphous InGaZn₄O₇"}, {"quantity": "the formation energy of charge +4, in eV, with atoms exchanged with their elements and the Fermi level at the valence edge of amorphous InGaZn₄O₇"}, {"quantity": "the formation energy of charge +5, in eV, with atoms exchanged with their elements and the Fermi level at the valence edge of amorphous InGaZn₄O₇"}, {"quantity": "the formation energy of charge +1, in eV, with atoms exchanged with their elements and the Fermi level at the valence edge of amorphous InGaZn₄O₇"}, {"quantity": "the level +2/+1, in eV over the valence edge of amorphous InGaZn₄O₇", "methods_and_checks": ["Plane-wave PAW DFT, with waves that fade out about a cutoff of 510 eV and end at 561, the one k-point (¼, ¼, ¼) and 0.01 eV of Gaussian smearing. The meta-GGA r²SCAN and the screened hybrid HSE06 each relaxed all the atoms, at a fixed lattice. Each cell is a periodic stack of 200 to 350 atoms or so, and a charge's images are corrected for in a model of layered dielectrics. Each charge has the lowest form that a search found near that site with the charge kept at the defect. Where a level lies outside the stack's gap, one of its charges is only metastable, and may lie several eV over a form that gives its carrier to the bands. A layer's band edges are calculated apart, in the same functional on a k-mesh, and lined up by the potential at its inner atoms. They are the bulk material's, and lack a thin layer's confinement, though a monolayer's are those of the lone sheet. A crystal's have r²SCAN's shift from spin–orbit coupling, which nothing else has, and a glass's lie in the tails of its bands. Against 10 measured levels of dangling bonds at Si and SiC under SiO₂, HSE06 was 0.58 eV off on average (28% of the gap). That failed our check, as it did no better between like cases than predicting no change. On Si its +1/0 levels were on average 0.31 eV too low (28%), and its 0/−1 levels 0.13 eV too high (12%). On SiC those of a C adatom over a second-layer C, which may not be the measured centre, were 2.01 eV too high (62%). Against 46 measured levels of main-group defects in bulk crystals, placed in the middle of such stacks' channels, HSE06 gave a value for 43, and was 0.13 eV off on average (7% of the gap). That missed our marks, but beat predicting no change between like cases. Against 24 measured levels of transition metals placed likewise, HSE06 was 0.18 eV off on average (13% of the gap). That passed our check. Against 9 measured levels in insulators, which are less surely assigned, HSE06 gave a value for 7, and was 0.54 eV off on average (8% of the insulator's calculated gap), mostly too low. That missed our marks, but beat predicting no change between like cases. Against 36 measured valence offsets at insulators, HSE06 was 0.73 eV off on average (36% of their size), mostly too low. That missed our marks, but beat predicting no change between like cases. HSE06's isotropic hyperfine couplings were a median of 22% from 9 measured ones. That missed our marks, but beat predicting no change between like cases."], "members": [{"member": "interstitial Ag, in charge +2, 0.9 Å into the amorphous InGaZn₄O₇ from interface 2, amorphous InGaZn₄O₇ over amorphous HfO₂; in charge +1, 3.7 Å into the amorphous InGaZn₄O₇ from interface 2, amorphous InGaZn₄O₇ over amorphous HfO₂ (started beside O188)", "note": "In HSE06 these two charges are never the lowest together. In HSE06 these atoms have left their sites in the clean stack, by up to 3.1 Å: in charge +5, +4 and +3, Zn58 and O99; in charge +2, Zn58. The energies and levels of such a charge include that rearrangement. In HSE06's charge +5, +4 and +3 the stack has rebonded well beyond the defect, and an atom over 5 Å away has moved by over 1 Å. Its energy and levels include that rearrangement. In HSE06's charge +5 and +3 the stack's own anions have bonded to each other (O120–O197), which takes two holes. A level that makes such a bond may be the stack's own, and the search reaches it beside only some defects. In HSE06's charge +5, +4, +3 and +2 the added atom has pushed one of the stack's own over 2 Å away. The place given is the added atom's, and the trap may lie several Å from it. In HSE06's charge +5 the atoms that have moved or rebonded reach nearly or right across the cell, so that form may need its own periodic images. A cell of twice the area gave no check of it.", "HSE06": 0.71, "HISS": 0.98, "TASK": 0.15, "r²SCAN": 0.09}, {"member": "interstitial Cl, in charge +2, 0.2 Å into the amorphous InGaZn₄O₇ from interface 2, amorphous InGaZn₄O₇ over amorphous HfO₂; in charge +1, 3.1 Å into the amorphous InGaZn₄O₇ from interface 2, amorphous InGaZn₄O₇ over amorphous HfO₂ (started beside O188)", "note": "In HSE06 these atoms have left their sites in the clean stack, by up to 1.8 Å: in charge +3 and +2, O197. The energies and levels of such a charge include that rearrangement. In charge −1 the atoms ended in different forms in HSE06 and r²SCAN, so part of their difference is one of structure. In HSE06's charge +3 and +2 the stack's own anions have bonded to each other (O188–O197 and O197–O226), which takes two holes. A level that makes such a bond may be the stack's own, and the search reaches it beside only some defects. A cell of twice the area moves HSE06's energy of charge +3 by +0.41 eV and +1 by -0.22 eV, so the values aren't converged to better than that. In a cell of twice the area, charge +3, +2 and +1 relaxed to other bonds, which is part of its change there.", "HSE06": 0.84, "HISS": 1.27, "TASK": -0.33}, {"member": "interstitial Cu, in charge +2, 0.5 Å into the amorphous InGaZn₄O₇ from interface 2, amorphous InGaZn₄O₇ over amorphous HfO₂; in charge +1, 1.7 Å into the amorphous InGaZn₄O₇ from interface 2, amorphous InGaZn₄O₇ over amorphous HfO₂ (started beside O188)", "note": "In HSE06 these atoms have left their sites in the clean stack, by up to 2.2 Å: in charge +3 and +1, Zn51; in charge +2, Zn58. The energies and levels of such a charge include that rearrangement. In charge +3 the atoms ended in different forms in HSE06 and r²SCAN, so part of their difference is one of structure. In HSE06's charge +2 the added atom has pushed one of the stack's own over 2 Å away. The place given is the added atom's, and the trap may lie several Å from it.", "HSE06": 2.55, "HISS": 2.97, "TASK": 1.69, "r²SCAN": 1.52}, {"member": "interstitial N, in charge +2, 1.0 Å into the amorphous InGaZn₄O₇ from interface 2, amorphous InGaZn₄O₇ over amorphous HfO₂; in charge +1, 0.4 Å into the amorphous HfO₂ from interface 2, amorphous InGaZn₄O₇ over amorphous HfO₂ (started beside O188)", "note": "In HSE06 these two charges are never the lowest together. In HSE06 these atoms have left their sites in the clean stack, by up to 2.0 Å: in charge +5, +4 and +3, Zn51; in charge +1 and 0, O120; in charge −1, O197. The energies and levels of such a charge include that rearrangement. In HSE06's charge −1 the added atom has pushed one of the stack's own over 2 Å away. The place given is the added atom's, and the trap may lie several Å from it. A cell of twice the area moves HSE06's energy of charge +2 by -0.16 eV, so the values aren't converged to better than that. In a cell of twice the area, charge +4 and +3 relaxed to other bonds, which is part of its change there. In HSE06's charge +5 and −1 the atoms that have moved or rebonded reach nearly or right across the cell, so that form may need its own periodic images. ", "HSE06": 2.41, "HISS": 2.92, "r²SCAN": 1.33}, {"member": "interstitial O, in charge +2, 1.1 Å into the amorphous InGaZn₄O₇ from interface 2, amorphous InGaZn₄O₇ over amorphous HfO₂; in charge +1, 1.3 Å into the amorphous InGaZn₄O₇ from interface 2, amorphous InGaZn₄O₇ over amorphous HfO₂ (started beside O188)", "note": "In HSE06 these two charges are never the lowest together. In HSE06 these atoms have left their sites in the clean stack, by up to 1.6 Å: in charge −2, O120. The energies and levels of such a charge include that rearrangement. In HSE06's charge 0 the added atom has pushed one of the stack's own over 2 Å away. The place given is the added atom's, and the trap may lie several Å from it. In HSE06's charge −1 and −2 the atoms that have moved or rebonded reach nearly or right across the cell, so that form may need its own periodic images. ", "TASK": 0.21}]}, {"quantity": "the level +3/+2, in eV over the valence edge of amorphous InGaZn₄O₇", "methods_and_checks": ["Plane-wave PAW DFT, with waves that fade out about a cutoff of 510 eV and end at 561, the one k-point (¼, ¼, ¼) and 0.01 eV of Gaussian smearing. The meta-GGA r²SCAN and the screened hybrid HSE06 each relaxed all the atoms, at a fixed lattice. Each cell is a periodic stack of 200 to 350 atoms or so, and a charge's images are corrected for in a model of layered dielectrics. Each charge has the lowest form that a search found near that site with the charge kept at the defect. Where a level lies outside the stack's gap, one of its charges is only metastable, and may lie several eV over a form that gives its carrier to the bands. A layer's band edges are calculated apart, in the same functional on a k-mesh, and lined up by the potential at its inner atoms. They are the bulk material's, and lack a thin layer's confinement, though a monolayer's are those of the lone sheet. A crystal's have r²SCAN's shift from spin–orbit coupling, which nothing else has, and a glass's lie in the tails of its bands. Against 10 measured levels of dangling bonds at Si and SiC under SiO₂, HSE06 was 0.58 eV off on average (28% of the gap). That failed our check, as it did no better between like cases than predicting no change. On Si its +1/0 levels were on average 0.31 eV too low (28%), and its 0/−1 levels 0.13 eV too high (12%). On SiC those of a C adatom over a second-layer C, which may not be the measured centre, were 2.01 eV too high (62%). Against 46 measured levels of main-group defects in bulk crystals, placed in the middle of such stacks' channels, HSE06 gave a value for 43, and was 0.13 eV off on average (7% of the gap). That missed our marks, but beat predicting no change between like cases. Against 24 measured levels of transition metals placed likewise, HSE06 was 0.18 eV off on average (13% of the gap). That passed our check. Against 9 measured levels in insulators, which are less surely assigned, HSE06 gave a value for 7, and was 0.54 eV off on average (8% of the insulator's calculated gap), mostly too low. That missed our marks, but beat predicting no change between like cases. Against 36 measured valence offsets at insulators, HSE06 was 0.73 eV off on average (36% of their size), mostly too low. That missed our marks, but beat predicting no change between like cases. HSE06's isotropic hyperfine couplings were a median of 22% from 9 measured ones. That missed our marks, but beat predicting no change between like cases."], "members": [{"member": "interstitial Ag, in charge +3, 1.7 Å into the amorphous InGaZn₄O₇ from interface 2, amorphous InGaZn₄O₇ over amorphous HfO₂; in charge +2, 0.9 Å into the amorphous InGaZn₄O₇ from interface 2, amorphous InGaZn₄O₇ over amorphous HfO₂ (started beside O188)", "note": "In HSE06 these two charges are never the lowest together. In HSE06 these atoms have left their sites in the clean stack, by up to 3.1 Å: in charge +5, +4 and +3, Zn58 and O99; in charge +2, Zn58. The energies and levels of such a charge include that rearrangement. In HSE06's charge +5, +4 and +3 the stack has rebonded well beyond the defect, and an atom over 5 Å away has moved by over 1 Å. Its energy and levels include that rearrangement. In HSE06's charge +5 and +3 the stack's own anions have bonded to each other (O120–O197), which takes two holes. A level that makes such a bond may be the stack's own, and the search reaches it beside only some defects. In HSE06's charge +5, +4, +3 and +2 the added atom has pushed one of the stack's own over 2 Å away. The place given is the added atom's, and the trap may lie several Å from it. In HSE06's charge +5 the atoms that have moved or rebonded reach nearly or right across the cell, so that form may need its own periodic images. A cell of twice the area gave no check of it.", "HSE06": 1.52, "HISS": 2.09, "TASK": -0.08, "r²SCAN": 0.25}, {"member": "interstitial Cl, in charge +3, 0.1 Å into the amorphous InGaZn₄O₇ from interface 2, amorphous InGaZn₄O₇ over amorphous HfO₂; in charge +2, 0.2 Å into the amorphous InGaZn₄O₇ from interface 2, amorphous InGaZn₄O₇ over amorphous HfO₂ (started beside O188)", "note": "In HSE06 these atoms have left their sites in the clean stack, by up to 1.8 Å: in charge +3 and +2, O197. The energies and levels of such a charge include that rearrangement. In charge −1 the atoms ended in different forms in HSE06 and r²SCAN, so part of their difference is one of structure. In HSE06's charge +3 and +2 the stack's own anions have bonded to each other (O188–O197 and O197–O226), which takes two holes. A level that makes such a bond may be the stack's own, and the search reaches it beside only some defects. A cell of twice the area moves HSE06's energy of charge +3 by +0.41 eV and +1 by -0.22 eV, so the values aren't converged to better than that. In a cell of twice the area, charge +3, +2 and +1 relaxed to other bonds, which is part of its change there.", "HSE06": 0.51, "HISS": 0.89}, {"member": "interstitial Cu, in charge +3, 1.8 Å into the amorphous InGaZn₄O₇ from interface 2, amorphous InGaZn₄O₇ over amorphous HfO₂; in charge +2, 0.5 Å into the amorphous InGaZn₄O₇ from interface 2, amorphous InGaZn₄O₇ over amorphous HfO₂ (started beside O188)", "note": "In HSE06 these atoms have left their sites in the clean stack, by up to 2.2 Å: in charge +3 and +1, Zn51; in charge +2, Zn58. The energies and levels of such a charge include that rearrangement. In charge +3 the atoms ended in different forms in HSE06 and r²SCAN, so part of their difference is one of structure. In HSE06's charge +2 the added atom has pushed one of the stack's own over 2 Å away. The place given is the added atom's, and the trap may lie several Å from it.", "HSE06": 0.68, "HISS": 1.01, "TASK": 0.01, "r²SCAN": 0.27}, {"member": "interstitial N, in charge +3, 0.9 Å into the amorphous InGaZn₄O₇ from interface 2, amorphous InGaZn₄O₇ over amorphous HfO₂; in charge +2, 1.0 Å into the amorphous InGaZn₄O₇ from interface 2, amorphous InGaZn₄O₇ over amorphous HfO₂ (started beside O188)", "note": "In HSE06 these atoms have left their sites in the clean stack, by up to 2.0 Å: in charge +5, +4 and +3, Zn51; in charge +1 and 0, O120; in charge −1, O197. The energies and levels of such a charge include that rearrangement. In HSE06's charge −1 the added atom has pushed one of the stack's own over 2 Å away. The place given is the added atom's, and the trap may lie several Å from it. A cell of twice the area moves HSE06's energy of charge +2 by -0.16 eV, so the values aren't converged to better than that. In a cell of twice the area, charge +4 and +3 relaxed to other bonds, which is part of its change there. In HSE06's charge +5 and −1 the atoms that have moved or rebonded reach nearly or right across the cell, so that form may need its own periodic images. ", "HISS": 2.5, "TASK": 0.81, "r²SCAN": 0.92}]}, {"quantity": "the level +4/+3, in eV over the valence edge of amorphous InGaZn₄O₇", "methods_and_checks": ["Plane-wave PAW DFT, with waves that fade out about a cutoff of 510 eV and end at 561, the one k-point (¼, ¼, ¼) and 0.01 eV of Gaussian smearing. The meta-GGA r²SCAN and the screened hybrid HSE06 each relaxed all the atoms, at a fixed lattice. Each cell is a periodic stack of 200 to 350 atoms or so, and a charge's images are corrected for in a model of layered dielectrics. Each charge has the lowest form that a search found near that site with the charge kept at the defect. Where a level lies outside the stack's gap, one of its charges is only metastable, and may lie several eV over a form that gives its carrier to the bands. A layer's band edges are calculated apart, in the same functional on a k-mesh, and lined up by the potential at its inner atoms. They are the bulk material's, and lack a thin layer's confinement, though a monolayer's are those of the lone sheet. A crystal's have r²SCAN's shift from spin–orbit coupling, which nothing else has, and a glass's lie in the tails of its bands. Against 10 measured levels of dangling bonds at Si and SiC under SiO₂, HSE06 was 0.58 eV off on average (28% of the gap). That failed our check, as it did no better between like cases than predicting no change. On Si its +1/0 levels were on average 0.31 eV too low (28%), and its 0/−1 levels 0.13 eV too high (12%). On SiC those of a C adatom over a second-layer C, which may not be the measured centre, were 2.01 eV too high (62%). Against 46 measured levels of main-group defects in bulk crystals, placed in the middle of such stacks' channels, HSE06 gave a value for 43, and was 0.13 eV off on average (7% of the gap). That missed our marks, but beat predicting no change between like cases. Against 24 measured levels of transition metals placed likewise, HSE06 was 0.18 eV off on average (13% of the gap). That passed our check. Against 9 measured levels in insulators, which are less surely assigned, HSE06 gave a value for 7, and was 0.54 eV off on average (8% of the insulator's calculated gap), mostly too low. That missed our marks, but beat predicting no change between like cases. Against 36 measured valence offsets at insulators, HSE06 was 0.73 eV off on average (36% of their size), mostly too low. That missed our marks, but beat predicting no change between like cases. HSE06's isotropic hyperfine couplings were a median of 22% from 9 measured ones. That missed our marks, but beat predicting no change between like cases."], "members": [{"member": "interstitial Ag, in charge +4, 1.9 Å into the amorphous InGaZn₄O₇ from interface 2, amorphous InGaZn₄O₇ over amorphous HfO₂; in charge +3, 1.7 Å into the amorphous InGaZn₄O₇ from interface 2, amorphous InGaZn₄O₇ over amorphous HfO₂ (started beside O188)", "note": "In HSE06 these two charges are never the lowest together. In HSE06 these atoms have left their sites in the clean stack, by up to 3.1 Å: in charge +5, +4 and +3, Zn58 and O99; in charge +2, Zn58. The energies and levels of such a charge include that rearrangement. In HSE06's charge +5, +4 and +3 the stack has rebonded well beyond the defect, and an atom over 5 Å away has moved by over 1 Å. Its energy and levels include that rearrangement. In HSE06's charge +5 and +3 the stack's own anions have bonded to each other (O120–O197), which takes two holes. A level that makes such a bond may be the stack's own, and the search reaches it beside only some defects. In HSE06's charge +5, +4, +3 and +2 the added atom has pushed one of the stack's own over 2 Å away. The place given is the added atom's, and the trap may lie several Å from it. In HSE06's charge +5 the atoms that have moved or rebonded reach nearly or right across the cell, so that form may need its own periodic images. A cell of twice the area gave no check of it.", "HSE06": 0.81, "HISS": 1.1, "TASK": 0.2, "r²SCAN": 0.22}, {"member": "interstitial N, in charge +4, 1.0 Å into the amorphous InGaZn₄O₇ from interface 2, amorphous InGaZn₄O₇ over amorphous HfO₂; in charge +3, 0.9 Å into the amorphous InGaZn₄O₇ from interface 2, amorphous InGaZn₄O₇ over amorphous HfO₂ (started beside O188)", "note": "In HSE06 these atoms have left their sites in the clean stack, by up to 2.0 Å: in charge +5, +4 and +3, Zn51; in charge +1 and 0, O120; in charge −1, O197. The energies and levels of such a charge include that rearrangement. In HSE06's charge −1 the added atom has pushed one of the stack's own over 2 Å away. The place given is the added atom's, and the trap may lie several Å from it. A cell of twice the area moves HSE06's energy of charge +2 by -0.16 eV, so the values aren't converged to better than that. In a cell of twice the area, charge +4 and +3 relaxed to other bonds, which is part of its change there. In HSE06's charge +5 and −1 the atoms that have moved or rebonded reach nearly or right across the cell, so that form may need its own periodic images. ", "HSE06": 1.32, "HISS": 1.83, "TASK": 0.46, "r²SCAN": 0.38}], "agreement": {"margin": 0.05, "HISS against HSE06": {"on_each_member's_sign": {"agree": 2, "disagree": 0}, "on_each_pair's_order": {"agree": 1, "disagree": 0}, "mean_difference": 0.4, "mean_absolute_difference_as_percent_of_the_mean_size": 37.6, "mean_absolute_difference_in_changes_between_members_as_percent_of_their_mean_size": 43.1}, "TASK against HSE06": {"on_each_member's_sign": {"agree": 2, "disagree": 0}, "on_each_pair's_order": {"agree": 1, "disagree": 0}, "mean_difference": -0.735, "mean_absolute_difference_as_percent_of_the_mean_size": 69.0, "mean_absolute_difference_in_changes_between_members_as_percent_of_their_mean_size": 49.0}, "r²SCAN against HSE06": {"on_each_member's_sign": {"agree": 2, "disagree": 0}, "on_each_pair's_order": {"agree": 1, "disagree": 0}, "mean_difference": -0.765, "mean_absolute_difference_as_percent_of_the_mean_size": 71.8, "mean_absolute_difference_in_changes_between_members_as_percent_of_their_mean_size": 68.6}}}, {"quantity": "the level +5/+4, in eV over the valence edge of amorphous InGaZn₄O₇", "methods_and_checks": ["Plane-wave PAW DFT, with waves that fade out about a cutoff of 510 eV and end at 561, the one k-point (¼, ¼, ¼) and 0.01 eV of Gaussian smearing. The meta-GGA r²SCAN and the screened hybrid HSE06 each relaxed all the atoms, at a fixed lattice. Each cell is a periodic stack of 200 to 350 atoms or so, and a charge's images are corrected for in a model of layered dielectrics. Each charge has the lowest form that a search found near that site with the charge kept at the defect. Where a level lies outside the stack's gap, one of its charges is only metastable, and may lie several eV over a form that gives its carrier to the bands. A layer's band edges are calculated apart, in the same functional on a k-mesh, and lined up by the potential at its inner atoms. They are the bulk material's, and lack a thin layer's confinement, though a monolayer's are those of the lone sheet. A crystal's have r²SCAN's shift from spin–orbit coupling, which nothing else has, and a glass's lie in the tails of its bands. Against 10 measured levels of dangling bonds at Si and SiC under SiO₂, HSE06 was 0.58 eV off on average (28% of the gap). That failed our check, as it did no better between like cases than predicting no change. On Si its +1/0 levels were on average 0.31 eV too low (28%), and its 0/−1 levels 0.13 eV too high (12%). On SiC those of a C adatom over a second-layer C, which may not be the measured centre, were 2.01 eV too high (62%). Against 46 measured levels of main-group defects in bulk crystals, placed in the middle of such stacks' channels, HSE06 gave a value for 43, and was 0.13 eV off on average (7% of the gap). That missed our marks, but beat predicting no change between like cases. Against 24 measured levels of transition metals placed likewise, HSE06 was 0.18 eV off on average (13% of the gap). That passed our check. Against 9 measured levels in insulators, which are less surely assigned, HSE06 gave a value for 7, and was 0.54 eV off on average (8% of the insulator's calculated gap), mostly too low. That missed our marks, but beat predicting no change between like cases. Against 36 measured valence offsets at insulators, HSE06 was 0.73 eV off on average (36% of their size), mostly too low. That missed our marks, but beat predicting no change between like cases. HSE06's isotropic hyperfine couplings were a median of 22% from 9 measured ones. That missed our marks, but beat predicting no change between like cases."], "members": [{"member": "interstitial Ag, in charge +5, 2.3 Å into the amorphous InGaZn₄O₇ from interface 2, amorphous InGaZn₄O₇ over amorphous HfO₂; in charge +4, 1.9 Å into the amorphous InGaZn₄O₇ from interface 2, amorphous InGaZn₄O₇ over amorphous HfO₂ (started beside O188)", "note": "In HSE06 these two charges are never the lowest together. In HSE06 these atoms have left their sites in the clean stack, by up to 3.1 Å: in charge +5, +4 and +3, Zn58 and O99; in charge +2, Zn58. The energies and levels of such a charge include that rearrangement. In HSE06's charge +5, +4 and +3 the stack has rebonded well beyond the defect, and an atom over 5 Å away has moved by over 1 Å. Its energy and levels include that rearrangement. In HSE06's charge +5 and +3 the stack's own anions have bonded to each other (O120–O197), which takes two holes. A level that makes such a bond may be the stack's own, and the search reaches it beside only some defects. In HSE06's charge +5, +4, +3 and +2 the added atom has pushed one of the stack's own over 2 Å away. The place given is the added atom's, and the trap may lie several Å from it. In HSE06's charge +5 the atoms that have moved or rebonded reach nearly or right across the cell, so that form may need its own periodic images. A cell of twice the area gave no check of it.", "HSE06": 0.88, "HISS": 1.25}, {"member": "interstitial N, in charge +5, 1.2 Å into the amorphous InGaZn₄O₇ from interface 2, amorphous InGaZn₄O₇ over amorphous HfO₂; in charge +4, 1.0 Å into the amorphous InGaZn₄O₇ from interface 2, amorphous InGaZn₄O₇ over amorphous HfO₂ (started beside O188)", "note": "In HSE06 these atoms have left their sites in the clean stack, by up to 2.0 Å: in charge +5, +4 and +3, Zn51; in charge +1 and 0, O120; in charge −1, O197. The energies and levels of such a charge include that rearrangement. In HSE06's charge −1 the added atom has pushed one of the stack's own over 2 Å away. The place given is the added atom's, and the trap may lie several Å from it. A cell of twice the area moves HSE06's energy of charge +2 by -0.16 eV, so the values aren't converged to better than that. In a cell of twice the area, charge +4 and +3 relaxed to other bonds, which is part of its change there. In HSE06's charge +5 and −1 the atoms that have moved or rebonded reach nearly or right across the cell, so that form may need its own periodic images. ", "HSE06": 1.12, "HISS": 1.41, "TASK": 0.55, "r²SCAN": 0.29}]}, {"quantity": "the formation energy of charge 0, in eV, with atoms exchanged with their elements"}, {"quantity": "the formation energy of charge −1, in eV, with atoms exchanged with their elements and the Fermi level at the valence edge of amorphous InGaZn₄O₇"}, {"quantity": "the level +1/0, in eV over the valence edge of amorphous InGaZn₄O₇", "methods_and_checks": ["Plane-wave PAW DFT, with waves that fade out about a cutoff of 510 eV and end at 561, the one k-point (¼, ¼, ¼) and 0.01 eV of Gaussian smearing. The meta-GGA r²SCAN and the screened hybrid HSE06 each relaxed all the atoms, at a fixed lattice. Each cell is a periodic stack of 200 to 350 atoms or so, and a charge's images are corrected for in a model of layered dielectrics. Each charge has the lowest form that a search found near that site with the charge kept at the defect. Where a level lies outside the stack's gap, one of its charges is only metastable, and may lie several eV over a form that gives its carrier to the bands. A layer's band edges are calculated apart, in the same functional on a k-mesh, and lined up by the potential at its inner atoms. They are the bulk material's, and lack a thin layer's confinement, though a monolayer's are those of the lone sheet. A crystal's have r²SCAN's shift from spin–orbit coupling, which nothing else has, and a glass's lie in the tails of its bands. Against 10 measured levels of dangling bonds at Si and SiC under SiO₂, HSE06 was 0.58 eV off on average (28% of the gap). That failed our check, as it did no better between like cases than predicting no change. On Si its +1/0 levels were on average 0.31 eV too low (28%), and its 0/−1 levels 0.13 eV too high (12%). On SiC those of a C adatom over a second-layer C, which may not be the measured centre, were 2.01 eV too high (62%). Against 46 measured levels of main-group defects in bulk crystals, placed in the middle of such stacks' channels, HSE06 gave a value for 43, and was 0.13 eV off on average (7% of the gap). That missed our marks, but beat predicting no change between like cases. Against 24 measured levels of transition metals placed likewise, HSE06 was 0.18 eV off on average (13% of the gap). That passed our check. Against 9 measured levels in insulators, which are less surely assigned, HSE06 gave a value for 7, and was 0.54 eV off on average (8% of the insulator's calculated gap), mostly too low. That missed our marks, but beat predicting no change between like cases. Against 36 measured valence offsets at insulators, HSE06 was 0.73 eV off on average (36% of their size), mostly too low. That missed our marks, but beat predicting no change between like cases. HSE06's isotropic hyperfine couplings were a median of 22% from 9 measured ones. That missed our marks, but beat predicting no change between like cases."], "members": [{"member": "interstitial Cl, in charge +1, 3.1 Å into the amorphous InGaZn₄O₇ from interface 2, amorphous InGaZn₄O₇ over amorphous HfO₂; in charge 0, 3.2 Å into the amorphous InGaZn₄O₇ from interface 2, amorphous InGaZn₄O₇ over amorphous HfO₂ (started beside O188)", "note": "In HSE06 these two charges are never the lowest together. In HSE06 these atoms have left their sites in the clean stack, by up to 1.8 Å: in charge +3 and +2, O197. The energies and levels of such a charge include that rearrangement. In charge −1 the atoms ended in different forms in HSE06 and r²SCAN, so part of their difference is one of structure. In HSE06's charge +3 and +2 the stack's own anions have bonded to each other (O188–O197 and O197–O226), which takes two holes. A level that makes such a bond may be the stack's own, and the search reaches it beside only some defects. A cell of twice the area moves HSE06's energy of charge +3 by +0.41 eV and +1 by -0.22 eV, so the values aren't converged to better than that. In a cell of twice the area, charge +3, +2 and +1 relaxed to other bonds, which is part of its change there.", "HSE06": 1.54, "HISS": 1.99, "TASK": 0.47, "r²SCAN": 0.5}, {"member": "interstitial F, in charge +1, 0.3 Å into the amorphous InGaZn₄O₇ from interface 2, amorphous InGaZn₄O₇ over amorphous HfO₂; in charge 0, 0.4 Å into the amorphous InGaZn₄O₇ from interface 2, amorphous InGaZn₄O₇ over amorphous HfO₂ (started beside O188)", "note": "In HSE06 these two charges are never the lowest together. In HSE06 these atoms have left their sites in the clean stack, by up to 2.4 Å: in charge +1 and 0, O188. The energies and levels of such a charge include that rearrangement. In charge 0 the atoms ended in different forms in HSE06 and r²SCAN, so part of their difference is one of structure. In HSE06's charge +1 the stack's own anions have bonded to each other (O188–O214), which takes two holes. A level that makes such a bond may be the stack's own, and the search reaches it beside only some defects. In HSE06's charge +1 and 0 the added atom has pushed one of the stack's own over 2 Å away. The place given is the added atom's, and the trap may lie several Å from it. In a cell of twice the area, charge 0 relaxed to other bonds, which is part of its change there.", "HSE06": 2.52, "HISS": 3.07, "TASK": 1.39, "r²SCAN": 1.31}, {"member": "interstitial N, in charge +1, 0.4 Å into the amorphous HfO₂ from interface 2, amorphous InGaZn₄O₇ over amorphous HfO₂; in charge 0, 0.6 Å into the amorphous HfO₂ from interface 2, amorphous InGaZn₄O₇ over amorphous HfO₂ (started beside O188)", "note": "In HSE06 these two charges are never the lowest together. In HSE06 these atoms have left their sites in the clean stack, by up to 2.0 Å: in charge +5, +4 and +3, Zn51; in charge +1 and 0, O120; in charge −1, O197. The energies and levels of such a charge include that rearrangement. In HSE06's charge −1 the added atom has pushed one of the stack's own over 2 Å away. The place given is the added atom's, and the trap may lie several Å from it. A cell of twice the area moves HSE06's energy of charge +2 by -0.16 eV, so the values aren't converged to better than that. In a cell of twice the area, charge +4 and +3 relaxed to other bonds, which is part of its change there. In HSE06's charge +5 and −1 the atoms that have moved or rebonded reach nearly or right across the cell, so that form may need its own periodic images. ", "HSE06": 2.37, "HISS": 2.84, "TASK": 1.94, "r²SCAN": 1.54}, {"member": "interstitial O, in charge +1, 1.3 Å into the amorphous InGaZn₄O₇ from interface 2, amorphous InGaZn₄O₇ over amorphous HfO₂; in charge 0, 1.0 Å into the amorphous InGaZn₄O₇ from interface 2, amorphous InGaZn₄O₇ over amorphous HfO₂ (started beside O188)", "note": "In HSE06 these two charges are never the lowest together. In HSE06 these atoms have left their sites in the clean stack, by up to 1.6 Å: in charge −2, O120. The energies and levels of such a charge include that rearrangement. In HSE06's charge 0 the added atom has pushed one of the stack's own over 2 Å away. The place given is the added atom's, and the trap may lie several Å from it. In HSE06's charge −1 and −2 the atoms that have moved or rebonded reach nearly or right across the cell, so that form may need its own periodic images. ", "TASK": -0.06}]}, {"quantity": "the level +1/−1, in eV over the valence edge of amorphous InGaZn₄O₇", "methods_and_checks": ["Plane-wave PAW DFT, with waves that fade out about a cutoff of 510 eV and end at 561, the one k-point (¼, ¼, ¼) and 0.01 eV of Gaussian smearing. The meta-GGA r²SCAN and the screened hybrid HSE06 each relaxed all the atoms, at a fixed lattice. Each cell is a periodic stack of 200 to 350 atoms or so, and a charge's images are corrected for in a model of layered dielectrics. Each charge has the lowest form that a search found near that site with the charge kept at the defect. Where a level lies outside the stack's gap, one of its charges is only metastable, and may lie several eV over a form that gives its carrier to the bands. A layer's band edges are calculated apart, in the same functional on a k-mesh, and lined up by the potential at its inner atoms. They are the bulk material's, and lack a thin layer's confinement, though a monolayer's are those of the lone sheet. A crystal's have r²SCAN's shift from spin–orbit coupling, which nothing else has, and a glass's lie in the tails of its bands. Against 10 measured levels of dangling bonds at Si and SiC under SiO₂, HSE06 was 0.58 eV off on average (28% of the gap). That failed our check, as it did no better between like cases than predicting no change. On Si its +1/0 levels were on average 0.31 eV too low (28%), and its 0/−1 levels 0.13 eV too high (12%). On SiC those of a C adatom over a second-layer C, which may not be the measured centre, were 2.01 eV too high (62%). Against 46 measured levels of main-group defects in bulk crystals, placed in the middle of such stacks' channels, HSE06 gave a value for 43, and was 0.13 eV off on average (7% of the gap). That missed our marks, but beat predicting no change between like cases. Against 24 measured levels of transition metals placed likewise, HSE06 was 0.18 eV off on average (13% of the gap). That passed our check. Against 9 measured levels in insulators, which are less surely assigned, HSE06 gave a value for 7, and was 0.54 eV off on average (8% of the insulator's calculated gap), mostly too low. That missed our marks, but beat predicting no change between like cases. Against 36 measured valence offsets at insulators, HSE06 was 0.73 eV off on average (36% of their size), mostly too low. That missed our marks, but beat predicting no change between like cases. HSE06's isotropic hyperfine couplings were a median of 22% from 9 measured ones. That missed our marks, but beat predicting no change between like cases."], "members": [{"member": "interstitial Cl, in charge +1, 3.1 Å into the amorphous InGaZn₄O₇ from interface 2, amorphous InGaZn₄O₇ over amorphous HfO₂; in charge −1, 3.3 Å into the amorphous InGaZn₄O₇ from interface 2, amorphous InGaZn₄O₇ over amorphous HfO₂ (started beside O188)", "note": "In HSE06 these atoms have left their sites in the clean stack, by up to 1.8 Å: in charge +3 and +2, O197. The energies and levels of such a charge include that rearrangement. In charge −1 the atoms ended in different forms in HSE06 and r²SCAN, so part of their difference is one of structure. In HSE06's charge +3 and +2 the stack's own anions have bonded to each other (O188–O197 and O197–O226), which takes two holes. A level that makes such a bond may be the stack's own, and the search reaches it beside only some defects. A cell of twice the area moves HSE06's energy of charge +3 by +0.41 eV and +1 by -0.22 eV, so the values aren't converged to better than that. In a cell of twice the area, charge +3, +2 and +1 relaxed to other bonds, which is part of its change there.", "HISS": 1.99, "TASK": 0.39, "r²SCAN": 0.58}, {"member": "interstitial F, in charge +1, 0.3 Å into the amorphous InGaZn₄O₇ from interface 2, amorphous InGaZn₄O₇ over amorphous HfO₂; in charge −1, 0.9 Å into the amorphous HfO₂ from interface 2, amorphous InGaZn₄O₇ over amorphous HfO₂ (started beside O188)", "note": "In HSE06 these atoms have left their sites in the clean stack, by up to 2.4 Å: in charge +1 and 0, O188. The energies and levels of such a charge include that rearrangement. In charge 0 the atoms ended in different forms in HSE06 and r²SCAN, so part of their difference is one of structure. In HSE06's charge +1 the stack's own anions have bonded to each other (O188–O214), which takes two holes. A level that makes such a bond may be the stack's own, and the search reaches it beside only some defects. In HSE06's charge +1 and 0 the added atom has pushed one of the stack's own over 2 Å away. The place given is the added atom's, and the trap may lie several Å from it. In a cell of twice the area, charge 0 relaxed to other bonds, which is part of its change there.", "HSE06": 1.71, "HISS": 2.14, "TASK": 0.76, "r²SCAN": 0.78}, {"member": "interstitial H, in charge +1, 1.6 Å into the amorphous InGaZn₄O₇ from interface 2, amorphous InGaZn₄O₇ over amorphous HfO₂; in charge −1, 0.0 Å into the amorphous InGaZn₄O₇ from interface 2, amorphous InGaZn₄O₇ over amorphous HfO₂ (started beside O188)", "HSE06": 3.78, "HISS": 4.32, "TASK": 2.96, "r²SCAN": 2.8}]}, {"quantity": "the level 0/−1, in eV over the valence edge of amorphous InGaZn₄O₇", "methods_and_checks": ["Plane-wave PAW DFT, with waves that fade out about a cutoff of 510 eV and end at 561, the one k-point (¼, ¼, ¼) and 0.01 eV of Gaussian smearing. The meta-GGA r²SCAN and the screened hybrid HSE06 each relaxed all the atoms, at a fixed lattice. Each cell is a periodic stack of 200 to 350 atoms or so, and a charge's images are corrected for in a model of layered dielectrics. Each charge has the lowest form that a search found near that site with the charge kept at the defect. Where a level lies outside the stack's gap, one of its charges is only metastable, and may lie several eV over a form that gives its carrier to the bands. A layer's band edges are calculated apart, in the same functional on a k-mesh, and lined up by the potential at its inner atoms. They are the bulk material's, and lack a thin layer's confinement, though a monolayer's are those of the lone sheet. A crystal's have r²SCAN's shift from spin–orbit coupling, which nothing else has, and a glass's lie in the tails of its bands. Against 10 measured levels of dangling bonds at Si and SiC under SiO₂, HSE06 was 0.58 eV off on average (28% of the gap). That failed our check, as it did no better between like cases than predicting no change. On Si its +1/0 levels were on average 0.31 eV too low (28%), and its 0/−1 levels 0.13 eV too high (12%). On SiC those of a C adatom over a second-layer C, which may not be the measured centre, were 2.01 eV too high (62%). Against 46 measured levels of main-group defects in bulk crystals, placed in the middle of such stacks' channels, HSE06 gave a value for 43, and was 0.13 eV off on average (7% of the gap). That missed our marks, but beat predicting no change between like cases. Against 24 measured levels of transition metals placed likewise, HSE06 was 0.18 eV off on average (13% of the gap). That passed our check. Against 9 measured levels in insulators, which are less surely assigned, HSE06 gave a value for 7, and was 0.54 eV off on average (8% of the insulator's calculated gap), mostly too low. That missed our marks, but beat predicting no change between like cases. Against 36 measured valence offsets at insulators, HSE06 was 0.73 eV off on average (36% of their size), mostly too low. That missed our marks, but beat predicting no change between like cases. HSE06's isotropic hyperfine couplings were a median of 22% from 9 measured ones. That missed our marks, but beat predicting no change between like cases."], "members": [{"member": "interstitial Cl, in charge 0, 3.2 Å into the amorphous InGaZn₄O₇ from interface 2, amorphous InGaZn₄O₇ over amorphous HfO₂; in charge −1, 3.3 Å into the amorphous InGaZn₄O₇ from interface 2, amorphous InGaZn₄O₇ over amorphous HfO₂ (started beside O188)", "note": "In HSE06 these two charges are never the lowest together. In HSE06 these atoms have left their sites in the clean stack, by up to 1.8 Å: in charge +3 and +2, O197. The energies and levels of such a charge include that rearrangement. In charge −1 the atoms ended in different forms in HSE06 and r²SCAN, so part of their difference is one of structure. In HSE06's charge +3 and +2 the stack's own anions have bonded to each other (O188–O197 and O197–O226), which takes two holes. A level that makes such a bond may be the stack's own, and the search reaches it beside only some defects. A cell of twice the area moves HSE06's energy of charge +3 by +0.41 eV and +1 by -0.22 eV, so the values aren't converged to better than that. In a cell of twice the area, charge +3, +2 and +1 relaxed to other bonds, which is part of its change there.", "HSE06": 1.43, "HISS": 1.99, "TASK": 0.31, "r²SCAN": 0.67}, {"member": "interstitial F, in charge 0, 0.4 Å into the amorphous InGaZn₄O₇ from interface 2, amorphous InGaZn₄O₇ over amorphous HfO₂; in charge −1, 0.9 Å into the amorphous HfO₂ from interface 2, amorphous InGaZn₄O₇ over amorphous HfO₂ (started beside O188)", "note": "In HSE06 these two charges are never the lowest together. In HSE06 these atoms have left their sites in the clean stack, by up to 2.4 Å: in charge +1 and 0, O188. The energies and levels of such a charge include that rearrangement. In charge 0 the atoms ended in different forms in HSE06 and r²SCAN, so part of their difference is one of structure. In HSE06's charge +1 the stack's own anions have bonded to each other (O188–O214), which takes two holes. A level that makes such a bond may be the stack's own, and the search reaches it beside only some defects. In HSE06's charge +1 and 0 the added atom has pushed one of the stack's own over 2 Å away. The place given is the added atom's, and the trap may lie several Å from it. In a cell of twice the area, charge 0 relaxed to other bonds, which is part of its change there.", "HSE06": 0.91, "HISS": 1.22, "r²SCAN": 0.24}, {"member": "interstitial N, in charge 0, 0.6 Å into the amorphous HfO₂ from interface 2, amorphous InGaZn₄O₇ over amorphous HfO₂; in charge −1, 0.4 Å into the amorphous InGaZn₄O₇ from interface 2, amorphous InGaZn₄O₇ over amorphous HfO₂ (started beside O188)", "note": "In HSE06 these atoms have left their sites in the clean stack, by up to 2.0 Å: in charge +5, +4 and +3, Zn51; in charge +1 and 0, O120; in charge −1, O197. The energies and levels of such a charge include that rearrangement. In HSE06's charge −1 the added atom has pushed one of the stack's own over 2 Å away. The place given is the added atom's, and the trap may lie several Å from it. A cell of twice the area moves HSE06's energy of charge +2 by -0.16 eV, so the values aren't converged to better than that. In a cell of twice the area, charge +4 and +3 relaxed to other bonds, which is part of its change there. In HSE06's charge +5 and −1 the atoms that have moved or rebonded reach nearly or right across the cell, so that form may need its own periodic images. ", "HSE06": 2.49, "HISS": 3.14, "TASK": 1.56, "r²SCAN": 1.53}, {"member": "interstitial O, in charge 0, 1.0 Å into the amorphous InGaZn₄O₇ from interface 2, amorphous InGaZn₄O₇ over amorphous HfO₂; in charge −1, 0.4 Å into the amorphous HfO₂ from interface 2, amorphous InGaZn₄O₇ over amorphous HfO₂ (started beside O188)", "note": "In HSE06 these two charges are never the lowest together. In HSE06 these atoms have left their sites in the clean stack, by up to 1.6 Å: in charge −2, O120. The energies and levels of such a charge include that rearrangement. In HSE06's charge 0 the added atom has pushed one of the stack's own over 2 Å away. The place given is the added atom's, and the trap may lie several Å from it. In HSE06's charge −1 and −2 the atoms that have moved or rebonded reach nearly or right across the cell, so that form may need its own periodic images. ", "HISS": 3.2, "r²SCAN": 1.34}]}, {"quantity": "the level +2/0, in eV over the valence edge of amorphous InGaZn₄O₇", "methods_and_checks": ["Plane-wave PAW DFT, with waves that fade out about a cutoff of 510 eV and end at 561, the one k-point (¼, ¼, ¼) and 0.01 eV of Gaussian smearing. The meta-GGA r²SCAN and the screened hybrid HSE06 each relaxed all the atoms, at a fixed lattice. Each cell is a periodic stack of 200 to 350 atoms or so, and a charge's images are corrected for in a model of layered dielectrics. Each charge has the lowest form that a search found near that site with the charge kept at the defect. Where a level lies outside the stack's gap, one of its charges is only metastable, and may lie several eV over a form that gives its carrier to the bands. A layer's band edges are calculated apart, in the same functional on a k-mesh, and lined up by the potential at its inner atoms. They are the bulk material's, and lack a thin layer's confinement, though a monolayer's are those of the lone sheet. A crystal's have r²SCAN's shift from spin–orbit coupling, which nothing else has, and a glass's lie in the tails of its bands. Against 10 measured levels of dangling bonds at Si and SiC under SiO₂, HSE06 was 0.58 eV off on average (28% of the gap). That failed our check, as it did no better between like cases than predicting no change. On Si its +1/0 levels were on average 0.31 eV too low (28%), and its 0/−1 levels 0.13 eV too high (12%). On SiC those of a C adatom over a second-layer C, which may not be the measured centre, were 2.01 eV too high (62%). Against 46 measured levels of main-group defects in bulk crystals, placed in the middle of such stacks' channels, HSE06 gave a value for 43, and was 0.13 eV off on average (7% of the gap). That missed our marks, but beat predicting no change between like cases. Against 24 measured levels of transition metals placed likewise, HSE06 was 0.18 eV off on average (13% of the gap). That passed our check. Against 9 measured levels in insulators, which are less surely assigned, HSE06 gave a value for 7, and was 0.54 eV off on average (8% of the insulator's calculated gap), mostly too low. That missed our marks, but beat predicting no change between like cases. Against 36 measured valence offsets at insulators, HSE06 was 0.73 eV off on average (36% of their size), mostly too low. That missed our marks, but beat predicting no change between like cases. HSE06's isotropic hyperfine couplings were a median of 22% from 9 measured ones. That missed our marks, but beat predicting no change between like cases."], "members": [{"member": "interstitial N, in charge +2, 1.0 Å into the amorphous InGaZn₄O₇ from interface 2, amorphous InGaZn₄O₇ over amorphous HfO₂; in charge 0, 0.6 Å into the amorphous HfO₂ from interface 2, amorphous InGaZn₄O₇ over amorphous HfO₂ (started beside O188)", "note": "In HSE06 these atoms have left their sites in the clean stack, by up to 2.0 Å: in charge +5, +4 and +3, Zn51; in charge +1 and 0, O120; in charge −1, O197. The energies and levels of such a charge include that rearrangement. In HSE06's charge −1 the added atom has pushed one of the stack's own over 2 Å away. The place given is the added atom's, and the trap may lie several Å from it. A cell of twice the area moves HSE06's energy of charge +2 by -0.16 eV, so the values aren't converged to better than that. In a cell of twice the area, charge +4 and +3 relaxed to other bonds, which is part of its change there. In HSE06's charge +5 and −1 the atoms that have moved or rebonded reach nearly or right across the cell, so that form may need its own periodic images. ", "HSE06": 2.39, "HISS": 2.88, "TASK": 1.44, "r²SCAN": 1.43}, {"member": "interstitial O, in charge +2, 1.1 Å into the amorphous InGaZn₄O₇ from interface 2, amorphous InGaZn₄O₇ over amorphous HfO₂; in charge 0, 1.0 Å into the amorphous InGaZn₄O₇ from interface 2, amorphous InGaZn₄O₇ over amorphous HfO₂ (started beside O188)", "note": "In HSE06 these atoms have left their sites in the clean stack, by up to 1.6 Å: in charge −2, O120. The energies and levels of such a charge include that rearrangement. In HSE06's charge 0 the added atom has pushed one of the stack's own over 2 Å away. The place given is the added atom's, and the trap may lie several Å from it. In HSE06's charge −1 and −2 the atoms that have moved or rebonded reach nearly or right across the cell, so that form may need its own periodic images. ", "HISS": 1.42, "TASK": 0.07, "r²SCAN": 0.15}]}]}